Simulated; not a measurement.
{"subject": "Segregation of Ru in place of Ni to the coincidence interface of Si-terminated NiSi2(111) with O-terminated α-quartz SiO2(0001)", "series": ["Guests in place of Ni at the coincidence interface of Si-terminated NiSi2(111) with O-terminated α-quartz SiO2(0001), in which the guest changes", "Ru in place of Ni at the interfaces of NiSi2 (fluorite), in which the other material or the faces that meet changes"], "method": "Plane-wave PAW r²SCAN, at a cutoff of 540 eV, with no spin–orbit coupling, zero-point energy or entropy. The periodic cell has 179 sites and one guest for every 0.88 nm² of the interface, 10.1 Å from its images. Its size is fixed, and its second interface, whose atoms are held, is 16.6 Å away across the NiSi2. The learned potential PET-MAD proposed forms at the interface from 40 starts. r²SCAN relaxed 8 of those forms, mostly the likeliest to be lowest. The perfect crystal, in a cell of 96 sites, was searched likewise. Throughout, the perfect crystal included, the guest replaces one Ni atom. It may prefer another sort of site, which isn't compared here. A guest beside a vacancy wasn't tried, and a large one may lie lower there. Nor was it tried on the sites of the SiO2 or inside that, where it may lie lower. Relaxations ran to 0.015 eV/Å, looser than the program's default, on 4 k-points with a Gaussian smearing of 0.25 eV. Each energy is a single point on 24 k-points, at a smearing of 0.15 eV, with a search for lower electronic states, extrapolated to no smearing. In those the program solves a few k-points and interpolates to the rest, which isn't its default, and the search's trials take a coarser mesh. The other cells' meshes are about as dense. The other methods are such single points on r²SCAN's lowest structures, scaled to their own volume of NiSi2: PBEsol (510 eV, lengths × 1.0007) and RPBE (510 eV, lengths × 1.0174). Neighbours are an element's atoms up to 1.25 times as far as its nearest. A segregation energy is a form's energy less that of the guest's lowest form in the perfect crystal, so a negative one means that the interface binds it. Whether the guest would dissolve or precipitate isn't tested.", "known_errors": "In our tests on 6 cases at interfaces, twice the area moved the lowest segregation energy by 0.04 eV on average (8% of the mean size, and at most 0.11 eV), and the change in the work of separation by 0.07 eV on average (8% of the mean size, and at most 0.18 eV). Harder searches on other potentials found a form over 0.05 eV lower, in the bulk or at the interface, in none of 20 random cases, and on the faces in 4 of 20. None of those tests had a compound wire or SiO2. ", "lab_check": "Too few measurements could be compared to pass or fail our segregation energies at interfaces. Against the only one, a loosely measured enthalpy at Al's interface with Al₂O₃, r²SCAN bound the guest too weakly, by 57% of the measured size.", "clean_interface": {"method": "r²SCAN", "surface_cells_of_wire_and_partner": [7, 4], "angle_between_their_shortest_lattice_vectors_deg": 19.1, "wire_strain_percent": 0, "partner_principal_strains_percent": [2.4, 2.4], "wire_thickness_A": 16.6, "partner_thickness_A": 10.9, "wire_atoms_in_a_full_layer": 21, "wire_atoms_added_at_the_interface": 6, "wires_outer_layers": [{"atoms": 27, "spacing_from_the_partners_first_layer_A": 3.17}], "pairs_across_the_interface": {"Ni-O": {"shortest_A": 3.16}, "Ni-Si": {"shortest_A": 3.82}, "Si-O": {"shortest_A": 1.61, "within_2.12_A": {"pairs_per_nm2": 9.1, "mean_A": 1.64}}, "Si-Si": {"shortest_A": 3.04}}, "a_layer_of_the_wire": "It has 3 planes, over which its values are means. The outermost plane is 1.77 Å from the partner's first layer.", "work_of_separation_J_m2": 5.64, "parted_face": "The faces keep the interface's own arrangement or number of atoms, so they aren't both perfect.", "work_of_adhesion_against_a_perfect_face_J_m2": 4.92, "work_of_parting_one_layer_within_the_wire_J_m2": 2.64, "bonds_that_the_partners_bare_face_formed_A": {"O-O": [1.61, 1.61, 1.61, 1.62]}, "partner": "Every layer of it has distorted, by 0.22 to 0.83 Å.", "found_by": "learned potentials' searches over translations and the number of the wire's formula units, with the lowest forms relaxed in r²SCAN. The orientation and termination were chosen, and the interface was kept sharp.", "antisites": "The clean interface already has Ni on a site of the crystal's Si (4.9 Å from the plane). Sites here are named by their atoms in the clean cell. So a guest or vacancy in such an atom's place is really on the other sublattice, and its binding includes that antisite's removal, while the other element in its place restores the crystal's order."}, "in_the_perfect_crystal": [{"form": "in place of Ni", "r²SCAN": {"site_without_the_guest": {"neighbours": "8 Si at a mean 2.33 Å", "Voronoi_volume_A3": 11.0}, "guest_to_neighbours_A": {"Si": [2.4, 2.4, 2.4, 2.4, 2.4, 2.4, 2.4, 2.4]}, "guest_Voronoi_volume_A3": 12.0, "largest_move_of_the_host_A": 0.07, "guest_Bader_charge_e": -1.39}}], "at_the_interface": [{"form": "in place of Ni, 1.3 Å from the plane", "such_places_per_nm2": 1.14, "r²SCAN": {"site_without_the_guest": {"neighbours": "6 Si at a mean 2.35 Å and 3 Ni at a mean 2.62 Å", "Voronoi_volume_A3": 13.1}, "guest_to_neighbours_A": {"Si": [2.28, 2.35, 2.35, 2.37, 2.48, 2.49], "Ni": [2.61, 2.68, 2.74]}, "guest_Voronoi_volume_A3": 13.5, "largest_move_of_the_host_A": 0.29, "guest_Bader_charge_e": -0.91, "segregation_energy_eV": 0.09}}, {"form": "in place of Ni, 2.9 Å from the plane", "such_places_per_nm2": 1.14, "r²SCAN": {"site_without_the_guest": {"neighbours": "7 Si at a mean 2.32 Å", "Voronoi_volume_A3": 13.2}, "guest_to_neighbours_A": {"Si": [2.32, 2.33, 2.36, 2.41, 2.41, 2.41, 2.45]}, "guest_Voronoi_volume_A3": 14.4, "largest_move_of_the_host_A": 0.11, "guest_Bader_charge_e": -1.34, "segregation_energy_eV": 0.54}}, {"form": "in place of Ni, 2.3 Å from the plane", "such_places_per_nm2": 1.14, "r²SCAN": {"site_without_the_guest": {"neighbours": "7 Si at a mean 2.34 Å and 2 Ni at a mean 2.56 Å", "Voronoi_volume_A3": 11.5}, "guest_to_neighbours_A": {"Si": [2.31, 2.34, 2.34, 2.37, 2.45, 2.47, 2.49], "Ni": [2.65, 2.79]}, "guest_Voronoi_volume_A3": 12.4, "largest_move_of_the_host_A": 0.25, "guest_Bader_charge_e": -1.38, "segregation_energy_eV": 0.6}}, {"form": "in place of Ni, 3.0 Å from the plane", "such_places_per_nm2": 1.14, "r²SCAN": {"site_without_the_guest": {"neighbours": "7 Si at a mean 2.32 Å and 1 Ni at a mean 2.63 Å", "Voronoi_volume_A3": 11.9}, "guest_to_neighbours_A": {"Si": [2.32, 2.35, 2.36, 2.37, 2.38, 2.41, 2.46], "Ni": [2.71]}, "guest_Voronoi_volume_A3": 12.9, "largest_move_of_the_host_A": 0.12, "guest_Bader_charge_e": -1.45, "segregation_energy_eV": 0.68}}, {"form": "in place of Ni, 2.9 Å from the plane (the roomiest site)", "such_places_per_nm2": 1.14, "r²SCAN": {"site_without_the_guest": {"neighbours": "7 Si at a mean 2.33 Å", "Voronoi_volume_A3": 13.3}, "guest_to_neighbours_A": {"Si": [2.33, 2.33, 2.38, 2.4, 2.42, 2.43, 2.43]}, "guest_Voronoi_volume_A3": 14.4, "largest_move_of_the_host_A": 0.11, "guest_Bader_charge_e": -1.32, "segregation_energy_eV": 0.71}}, {"form": "in place of Ni, 2.9 Å from the plane", "such_places_per_nm2": 1.14, "r²SCAN": {"site_without_the_guest": {"neighbours": "7 Si at a mean 2.32 Å", "Voronoi_volume_A3": 12.5}, "guest_to_neighbours_A": {"Si": [2.3, 2.36, 2.37, 2.39, 2.4, 2.41, 2.45]}, "guest_Voronoi_volume_A3": 13.6, "largest_move_of_the_host_A": 0.12, "guest_Bader_charge_e": -1.38, "segregation_energy_eV": 0.77}}, {"form": "in place of Ni, 3.0 Å from the plane (the tightest site)", "such_places_per_nm2": 1.14, "r²SCAN": {"site_without_the_guest": {"neighbours": "8 Si at a mean 2.33 Å", "Voronoi_volume_A3": 11.1}, "guest_to_neighbours_A": {"Si": [2.32, 2.34, 2.38, 2.4, 2.41, 2.44, 2.48, 2.49]}, "guest_Voronoi_volume_A3": 12.3, "largest_move_of_the_host_A": 0.17, "guest_Bader_charge_e": -1.38, "segregation_energy_eV": 0.97}}], "lowest_form": {"segregation_energy_eV": {"r²SCAN": 0.09, "PBEsol": -0.01, "RPBE": -0.01}, "agreement": "In r²SCAN the guest prefers the bulk. In PBEsol and RPBE the value is within 0.05 eV of zero. They span 0.10 eV, or 111% of the largest."}, "cohesion": {"method": "The cell is parted between its two materials by 13 Å of vacuum, with a dipole correction, and relaxed. The change in the work of separation is the guest's energy on the faces less that in its lowest form at the interface (Rice and Wang's measure), so a positive one strengthens it and a negative one embrittles it. This is ideal brittle parting, with no plasticity, and it matters only as far as the guest gathers there. r²SCAN relaxed 3 of the potential's forms on the faces. The two materials stay joined at the cell's second interface.", "lab_check": "This sort missed its lab check, of the sign of a guest's effect on adhesion. With the guest in the lowest form that counted on either face, r²SCAN (in some cases r²SCAN+rVV10) had the right sign in 12 of 13 cases where it lowers a measured adhesion, and in 6 of 11 where it raises one (3 of 11 before we found values on oxides' faces unsound, and stopped counting them). With the guest kept on the wire's face those were 9 of 13 and 9 of 11. Most of the measurements are loose, and a bare face can be far more reactive than a real one.", "doubts": ["The bare oxygen-rich face is far more reactive than a real one, and the lowest way of pairing its oxygens wasn't searched for."], "with_the_guest_on_the_face_of_the_wire": {"form": "in place of Ni, 2.4 Å beneath the outermost plane of the face of NiSi2", "r²SCAN": {"site_without_the_guest": {"neighbours": "9 Si at a mean 2.43 Å", "Voronoi_volume_A3": 11.7}, "guest_to_neighbours_A": {"Si": [2.35, 2.38, 2.4, 2.41, 2.44, 2.49, 2.5, 2.63, 2.68]}, "guest_Voronoi_volume_A3": 12.4, "largest_move_of_the_host_A": 0.15, "guest_Bader_charge_e": -1.22, "change_in_work_function_eV": 0.2, "segregation_energy_eV": 0.27}, "change_in_work_of_separation_eV_per_guest": {"r²SCAN": 0.19, "PBEsol": 0.19, "RPBE": 0.13}, "at_this_coverage": {"r²SCAN": {"J_m2": 0.03, "percent_of_the_clean_work": 0.6}}, "agreement": "The methods agree on the sign. In r²SCAN, PBEsol and RPBE it raises the work of this parting, which may not be the easiest. They span 0.06 eV, or 32% of the largest."}, "with_the_guest_on_the_face_of_the_other_material": "No value is given. That parting may be the easier one.", "notes_on_the_results": {"doubts": ["The clean NiSi2 parts more easily within itself, so this isn't where the joint would break, and its own atoms may also gain by staying on the other face."]}}, "structure": {"about": "The lowest form at the interface, relaxed in r²SCAN, in Å, from the guest outwards. The interface is normal to z.", "cell": [[9.52, 3.298, 0.0], [-7.616, 6.596, 0.0], [-0.195, -0.336, 27.53]], "atoms": "Ru 0.00 0.00 0.00; Si -0.31 -1.52 1.67; Si -1.90 1.16 -0.73; Si -0.04 1.98 1.27; Si 0.09 -2.16 -0.97; Si 2.10 1.14 -0.67; Si 0.09 0.35 -2.46; Ni 0.16 2.38 -1.06; Ni -1.81 -0.98 -1.71; Ni 1.96 -0.94 -1.67; O 1.21 1.95 2.35; O -1.75 -1.70 2.41; O 0.55 -2.82 2.16; O 2.73 -0.45 2.45; O -1.21 2.87 2.01; Si 1.92 0.75 3.21; O 0.73 -0.04 4.00; O -3.55 0.33 2.12; Si 3.96 -0.69 1.36; Si -2.81 -0.70 3.15; Si -3.66 -2.11 -0.91; Si -1.75 -3.22 -2.33; Ni 0.10 2.33 -3.67; Si -1.62 3.34 -2.30; Si -3.72 0.15 -2.28; Si 2.08 -3.17 -2.22; Si -1.77 -1.02 -3.93; Si 3.91 -1.97 -0.72; Si 4.11 1.58 0.63; Si 1.90 3.32 -2.29; Si 2.00 -0.97 -3.90; Si 3.94 0.06 -2.32; Ni -3.61 2.38 -1.53; Ni 0.16 -4.33 -1.55; O -1.93 0.16 4.21; Si 0.13 4.58 -0.75; Ni 0.11 0.02 -4.75; Ni 3.89 2.27 -1.65; Si -0.54 -0.06 5.02; Si 0.90 -4.04 3.17; Si -5.04 0.47 1.42; O 2.96 1.55 4.14; Si -5.52 1.21 -0.80; Si -1.71 1.28 -5.31; O -3.91 -1.66 3.86; Si 0.13 -4.29 -3.83; Si -3.68 2.33 -3.81; Si 0.11 -2.14 -5.38; Si 1.93 1.28 -5.32; O 5.25 -1.29 2.16; O 1.80 -3.44 4.37; Ni -3.67 0.13 -4.63; O -3.32 3.36 3.57; O -0.57 -1.51 5.72; Ni -1.80 -3.24 -4.67; Ni 2.03 -3.19 -4.61; Si 3.93 2.32 -3.89; O -0.44 -4.72 3.73; Ni 3.89 0.15 -4.66; Ni -1.90 3.47 -4.68; Ni 5.88 -1.01 -1.64; O -0.36 1.12 6.07; Ni 2.12 3.48 -4.66; O -5.92 1.37 2.43; Si 3.31 -3.14 4.85; O 0.95 3.42 5.68; O 3.34 -1.69 5.56; Si 4.36 1.77 4.90; Si -3.69 -2.08 -5.36; Si 0.11 4.38 -5.29; Si 5.67 -2.64 2.97; Si 3.89 -2.05 -5.39; Si 0.10 0.14 -6.99; Si 5.80 -0.98 -3.89; Si 0.24 2.45 6.77; O -1.68 -3.93 5.88; Si -1.11 -2.67 6.70; O -3.84 2.32 5.90; O -5.03 -0.04 5.51; O 4.41 0.67 6.07; Si 3.78 -0.66 6.74; Si -5.56 1.24 -5.38; Si -3.68 0.15 -6.92; Si -1.79 -3.21 -6.94; Si 2.02 -3.17 -6.93; Si -1.81 3.43 -6.95; Si 3.89 0.15 -6.94; Ni 0.11 -2.08 -7.70; Si 2.02 3.42 -6.94; Si -4.44 1.00 6.61; Ni -1.81 1.24 -7.72; O 2.49 -0.33 7.67; Ni 2.01 1.23 -7.74; O -3.21 0.36 7.46; O -0.99 3.25 7.41; O 6.63 -2.23 4.19; O -2.37 -2.12 7.54; O 1.30 2.00 7.89; O 0.14 -3.14 7.62; Si -1.79 -0.97 -8.45; Ni -3.69 -2.07 -7.67; Si 2.00 -0.97 -8.51; Si 0.10 2.32 -8.50; Ni 3.90 -2.05 -7.72; Si 1.79 0.69 8.72; Ni 0.10 4.50 -7.72; Si -3.00 -0.93 8.42; O 4.96 -1.29 7.62; Si 0.10 -4.27 -8.46; O 0.51 0.04 9.47; Si 1.04 -4.21 8.43; O -5.71 1.42 7.50; Si -3.70 2.34 -8.48; Si 8.04 -1.87 4.87; Ni -5.60 1.24 -7.71; Si 3.93 2.34 -8.45; O -1.98 -0.72 9.64; O -4.48 -1.23 8.98; O 2.08 -3.35 9.33; O -2.81 3.29 9.23; Si 0.10 -2.06 -10.03; Si -1.82 1.25 -10.06; Si 5.81 -0.96 -8.45; O 2.82 1.11 9.88; Si 2.02 1.22 -10.07; Si 5.83 -2.37 8.41; Si -0.71 -0.21 10.49; Si -3.69 -2.06 -10.01; Ni -1.80 -0.96 -10.74; Si 3.91 -2.06 -10.06; Si 0.10 4.52 -10.06; Ni 2.00 -1.00 -10.82; Ni 0.11 2.30 -10.83; Si 3.49 -3.42 10.15; Si 4.17 1.86 10.33; O -0.84 -3.43 10.76; Si -1.24 -4.88 10.15; O -1.27 1.08 11.31; Ni 0.09 -4.24 -10.75; Si -5.61 1.25 -10.04; Si 0.09 0.09 -11.62; Ni -3.73 2.35 -10.78; O 6.91 -1.55 9.29; Ni 3.95 2.34 -10.74; O -0.24 -1.23 11.72; O -4.07 1.76 10.92; O 3.54 -2.20 11.22; O -7.58 1.37 9.22; O 0.38 3.98 11.37; Si -1.80 -3.14 -11.60; Si 3.91 0.14 -11.53; Si 2.04 3.47 -11.49; Si -3.68 0.15 -11.61; Si -1.81 3.45 -11.56; Ni 5.82 -0.95 -10.76; Si 1.97 -3.19 -11.73; O 5.10 0.92 11.28; O -5.79 -0.09 11.13; Si -0.32 -2.85 12.22; Si -1.95 1.06 12.83; Si -5.04 1.05 12.08; Si 1.85 0.95 13.08; Si -1.79 -0.94 -13.15; Si 0.04 2.33 -13.21; Si 1.96 -1.08 -13.24; Si 3.66 -2.36 12.86; Si -0.10 4.19 12.94; Si -3.96 -2.35 12.87; Ni -0.09 -0.21 13.69; Si 0.05 -4.28 -13.17; Si -3.75 2.40 -13.18; Si 3.96 2.39 -13.17; Ni 1.70 -3.63 13.45; Ni -3.82 -0.12 13.66; Ni 1.96 3.41 -13.67; Ni -2.04 3.17 13.74; Ni -2.03 -3.44 13.68; Ni 3.87 0.13 -13.74; Si 5.80 -0.91 -13.23"}, "run_times": ["relaxations with the learned potential PET-MAD, which propose the guest's sites, 3 runs (96 to 179 atoms): 69 to 460 s each on 16 vCPUs (AMD EPYC, Intel Xeon).", "r²SCAN relaxation, 12 runs (96 to 179 atoms): 88 to 814 s each on 8 vCPUs (AMD EPYC, AMD EPYC 9755, Intel Xeon).", "r²SCAN single point, with a search for lower electronic states, in the DFT code, 2 runs (96 atoms): 524 to 1,101 s each on 8 vCPUs (AMD EPYC, Intel Xeon).", "PBEsol stresses of the perfect crystal, for its lattice, in the DFT code (3 atoms): 6 s on 16 vCPUs (AMD EPYC).", "PBEsol single point, with a search for lower electronic states, in the DFT code, 2 runs (96 atoms): 288 to 289 s each on 8 vCPUs (AMD EPYC 9755, Intel Xeon).", "RPBE stresses of the perfect crystal, for its lattice, in the DFT code (3 atoms): 6 s on 16 vCPUs (AMD EPYC).", "RPBE single point, with a search for lower electronic states, in the DFT code, 2 runs (96 atoms): 288 to 368 s each on 8 vCPUs (AMD EPYC 9755, Intel Xeon).", "r²SCAN single point, with a search for lower electronic states, in the DFT code, 2 runs (179 atoms): 793 to 3,480 s each on 16 vCPUs (Intel Xeon).", "r²SCAN single point, with a search for lower electronic states, in the DFT code, 9 runs (179 atoms): 49 to 63 s each on one H100.", "PBEsol single point, with a search for lower electronic states, in the DFT code, 3 runs (179 atoms): 24 to 36 s each on one H100.", "PBEsol single point, with a search for lower electronic states, in the DFT code, 2 runs (179 atoms): 385 to 404 s each on 16 vCPUs (AMD EPYC).", "RPBE single point, with a search for lower electronic states, in the DFT code, 3 runs (179 atoms): 32 s each on one H100.", "RPBE single point, with a search for lower electronic states, in the DFT code, 2 runs (179 atoms): 394 to 550 s each on 16 vCPUs (Intel Xeon).", "r²SCAN relaxation, 5 runs (179 atoms): 273 to 452 s each on 16 vCPUs (AMD EPYC, AMD EPYC 9755, Intel Xeon)."]}